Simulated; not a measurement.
{"formula": "BaY4Si5O17", "space_group": "P2_1/m", "property": "point defect", "of": {"defect": "K on Ba's site"}, "method": {"name": "DD-RSH-CAM supercell at one k-point, with the atoms held where r²SCAN left them after a search in PBEsol, and corrected for its size", "program": "VASP 6.6.1, with our DFT code for the band gap and the permittivities, and pydefect 0.10.1 for the correction", "known_error": "Four deep acceptors' levels were 0.4 to 1.2 eV deeper than measured."}, "notes": ["Charges from +1 to −1 were calculated, in a supercell of 162 atoms whose images lie 10.0 Å apart. There, at one mean-value k-point, away from Γ, VASP relaxed ten defect structures with PBEsol, and then, with r²SCAN, the best at each charge that the defect held. A relaxation stops, often at its first step in the second functional, once it is predicted to gain under 4 meV more in the first or 8 meV in the second, and that gain is counted. One that runs out of steps may have up to 50 meV left. The size correction (after Kumagai and Oba) uses a static permittivity of 8.8 to 10.8 by axis.", "VASP then ran DD-RSH-CAM on four of the defect's structures and on the perfect cell, with the atoms held. Those are the states that were stable in r²SCAN or might become so, and the hybrid hasn't tested any other charge. The valence-band top is the perfect cell's highest level, moved by r²SCAN's step from its k-point to the true top, and the gap of 8.7 eV is DD-RSH-CAM's by our DFT code. DD-RSH-CAM's share of exact exchange falls from 100% at short range to 33% at long range, which is the inverse of the crystal's electronic permittivity, and is half way between at 0.3 Å.", "The exact exchange is cut off at 8.0 Å, the radius of a sphere of the supercell's volume, but the nearest images lie only 10.0 Å apart. A bond's or an ion's electrons spread over an Å or two, so they partly exchange with their own copies, which lowers the valence band, and can put a level in DD-RSH-CAM too high in the gap by perhaps 0.2 eV.", "The remaining notes are on the crystal's structure and ground state.", "The gap in r²SCAN is typically 20 to 30% too narrow, by our tests."], "caution": "Some of these results are doubtful; see the notes after them.", "structure": {"cell": {"a": 5.542, "b": 19.794, "c": 6.881, "beta": 106.65}, "sites": [["Ba", "2e", 0.2433, 0.25, 0.3107], ["Y", "4f", 0.3011, 0.0389, 0.6182], ["Y", "4f", 0.3523, 0.6584, 0.0185], ["Si", "2e", 0.0644, 0.25, 0.7807], ["Si", "4f", 0.1968, 0.0608, 0.0956], ["Si", "4f", 0.2284, 0.6358, 0.4927], ["O", "2a", 0, 0, 0], ["O", "2e", 0.3559, 0.25, 0.9186], ["O", "2e", 0.8665, 0.25, 0.9142], ["O", "4f", 0.0184, 0.1837, 0.6304], ["O", "4f", 0.0437, 0.1284, 0.1151], ["O", "4f", 0.1031, 0.5635, 0.5188], ["O", "4f", 0.3624, 0.6735, 0.703], ["O", "4f", 0.3696, 0.0732, 0.9412], ["O", "4f", 0.3741, 0.0342, 0.3131], ["O", "4f", 0.4194, 0.6295, 0.3516]], "relaxed_in": "r²SCAN", "starting_structure": "a calculated one from the Materials Project"}, "values": {"stable_charges": null, "transition_levels": null}, "ground_state": {"method": "r²SCAN", "program": "our DFT code", "energy_above_hull_meV_per_atom": 0, "magnetic_order": "none"}, "notes_on_the_results": {"notes": ["Its levels in DD-RSH-CAM aren't settled, since the exact exchange reaches too far for a supercell of this shape.", "Counting from the valence-band top, the study from r²SCAN's energies, in HSE06's gap of 6.6 eV, has (0/−1) at 1.58 eV. That puts (0/−1) 5.06 eV below HSE06's conduction-band bottom. That study's energy at a charge of 0 isn't plain r²SCAN's, whose self-interaction tends to spread a carrier. The trapped hole's energy is taken from its orbital, as calculated in the same structure without that carrier.", "These further numbers aren't settled. By DD-RSH-CAM's own states, at +1, 0 and −1, (+1/0) lies 0.08 eV above the valence-band top, and (0/−1) lies 2.51 eV above the valence-band top."]}, "run_times": {"this_property": ["Our DFT code, r²SCAN DFPT permittivity and Born charges with their ground state (54 atoms, 12 k-points, further k-points of its own for the field's response): 57 s on 16 vCPUs (AMD EPYC).", "Our DFT code, RPA@r²SCAN dielectric matrix at one q-point with its ground state (54 atoms, 3 k-points, 3,017 empty bands, 100 eV screening cutoff): 6.1 min on 16 vCPUs (AMD EPYC).", "Our DFT code, DD-RSH-CAM single point (54 atoms, 10 k-points): 3.6 min on 32 vCPUs (AMD EPYC).", "Our DFT code, DD-RSH-CAM's screened stand-in single point with band energies (54 atoms, 10 k-points, bands at 2 k-points): 4.0 min on 32 vCPUs (AMD EPYC).", "Our DFT code, r²SCAN single point (54 atoms, 12 k-points): 11 s on 16 vCPUs (AMD EPYC).", "Our DFT code, HSE06 single point with band energies (54 atoms, 10 k-points, bands at 2 k-points): 4.4 min on 32 vCPUs (AMD EPYC).", "Our DFT code, r²SCAN single point with band energies (54 atoms, 24 k-points, bands at 4 k-points): 20 s on 16 vCPUs (AMD EPYC).", "Our DFT code, r²SCAN DFPT Γ-point phonons, permittivity and Born charges with their ground state (54 atoms, 12 k-points, further k-points of its own for the field's response): 5.2 min on 16 vCPUs (AMD EPYC).", "pydefect, finite-size charge corrections, 20 runs: 2 to 6 s each on 4 vCPUs, summing to 72 s.", "Its runs, timed or not, include those on the perfect crystal, and the semilocal search for the defect's structures."]}}